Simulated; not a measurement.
{"film": "amorphous HfSiO₄", "gas": "H₂O", "method": "Plane-wave PAW DFT in VASP 6.6.1, at Γ, in fixed periodic cells with one neutral molecule or atom of the gas. The learned potential PET-MAD-S 1.6, with D3, proposed the sites and paths, and chose the optimiser's steps. Any structure here was then relaxed on r²SCAN+rVV10's own forces, with a cutoff of 400 eV and VASP's standard PAW datasets for most non-metals. Those settings also gave the vibrations, and leave multiple bonds such as N₂'s about 1% too long. Energies are single points at those structures, with more accurate datasets and a cutoff of 600 eV, in r²SCAN+rVV10, rev-vdW-DF2, PBE0-D3(BJ) and r²SCAN. The last lacks long-range dispersion, and any of them may prefer another site or path than the first's. Spin is assumed to be absent. Energies have no zero-point or thermal term, unless they say so.", "cells": "The film is modelled by 6 periodic cells, with no surface, which were chosen from 8 for a low energy, a wide gap and few dangling bonds. First the learned potential PET-MAD-S 1.6 quenched them from the melt at a median of about 70 K/ps, with springs to keep hot anions from pairing. r²SCAN, in an earlier build of our DFT code, then aged each by keeping whichever of over 100 local disturbances lowered it, and r²SCAN+rVV10 relaxed it to zero stress. This case tried 5 of them, with their atoms relaxed again in VASP.", "check_against_measurements": "This case has no verdict of its own. r²SCAN+rVV10's medians, with zero-point energy, were compared with measurements by marks that were set beforehand. For He, Ne, H₂, O₂, Ar and N₂ in plain, melt-quenched amorphous SiO₂ they're 0.07 eV from silica glass's heats of solution on average, and five bind too strongly. That passes the mark of 0.1 eV, but is 64% of their mean size, so it shows little more than that they're small. SiO₂ of ordinary density that was built by bond switching does the same.", "known_errors": "These are in r²SCAN+rVV10, with percentages of the values' mean size. A case's cells scatter by 0.12 eV (33%) on average, as a standard deviation, so a median of five is itself rough. In cells of 22 films, nearly all of light elements, eight k-points, relaxing at the final settings, or single points in a second code (our DFT code) each moved the value by at most 0.006 eV (under 2%) on average, as did eight copies of the cell with one molecule, in the learned potential. A harder search from another seed found a site more than 0.05 eV lower in 1 of 30 cells, by 0.38 eV (57% of that one).", "film_alone": {"atoms_in_a_cell": {"Hf": 18, "O": 72, "Si": 18}, "density_g_per_cm3": 5.44, "median_gap_at_Γ_eV": {"r²SCAN+rVV10": 4.67, "rev-vdW-DF2": 4.16, "PBE0-D3(BJ)": 6.6, "r²SCAN": 4.69}}, "definitions": "A cell's energy of solution is that of moving one molecule or atom from the vacuum to the lowest site found in that cell, and is negative where it binds. The gas has to stay whole, with no new covalent bond, though it may bind to a metal's ion, and H₂O, NH₃, HF and H₂ to any cation. The potential relaxed it from dozens of starts in each cell, and r²SCAN+rVV10 from the lowest few of those. A real film also has rare sites that cells so small lack, which could hold the first of a gas more tightly. The gas's vibrations are harmonic, with the film held. One whose force constant is negative or under 0.05 eV/Å² is listed as soft, and is raised to that wherever it's used. The film's strain energy is that of its atoms as they stand, with the gas taken away, minus the relaxed film's. Two of the film's atoms count as bonded up to 0.33 Å beyond their covalent radii's sum, but not a metal to a metal, Si or Ge, nor two cations that only share an edge. A bond is listed as broken or made only if their distance also changes by more than 0.5 Å.", "cells_with_a_value": 5, "doubts": ["Some of these results are doubtful; see the notes after them."], "free_gas_in_r²SCAN+rVV10": {"bonds_Å": [0.964, 0.965], "wavenumbers_per_cm": [1610, 3790, 3910]}, "median_energy_of_solution_eV": {"r²SCAN+rVV10": -1.37, "rev-vdW-DF2": -1.25, "PBE0-D3(BJ)": -1.26, "r²SCAN": -1.15}, "methods_with_dispersion_agree": {"on_the_sign": true, "spread_eV": 0.12, "as_a_percent_of_r²SCAN+rVV10's": 9}, "r²SCAN+rVV10's_median_with_the_gas's_zero-point_energy_eV": -1.26, "by_cell": {"cell 1": {"energy_above_the_free_gas_eV": {"r²SCAN+rVV10": -1.37, "rev-vdW-DF2": -1.25, "PBE0-D3(BJ)": -1.26, "r²SCAN": -1.15}, "r²SCAN+rVV10": {"zero-point_energy_above_the_free_gas's_eV": 0.11, "gas's_wavenumbers_per_cm": [220, 290, 600, 700, 830, 1110, 1480, 2500, 3330], "gas's_bonds_Å": [0.99, 1.034], "nearest_contacts_Å": "H···O 1.57, H···O 1.72, O···Si 1.73, H···O 2.44, H···Si 2.53, H···O 2.57", "gas's_Bader_charge": -0.03, "from_its_centre_to_the_untouched_film's_nearest_atom_Å": 2.44, "film's_largest_move_Å": "Si 0.98", "film's_strain_energy_eV": 2.16, "film's_bonds_changed": {"broken": {"Si–O": 1}, "made": {"Hf–O": 1}}, "gas's_atoms_from_its_centre_Å": "O 0.03 0.04 0.03; H -0.26 0.24 -0.94; H -0.25 -0.82 0.44", "film's_atoms_within_4_Å_of_that_centre": "Si 0.05 1.40 1.09; O 0.02 2.50 -0.07; O -0.64 0.71 -2.39; O -0.80 -1.58 1.88; O 1.42 1.27 1.93; O -1.22 1.38 2.05; O 1.06 -1.25 -2.56; O -1.60 -2.95 -0.25; Si -0.11 -0.51 -3.35; O -3.29 0.27 1.45; Si -1.65 -2.93 1.39; O -3.48 0.03 -1.44; O 1.81 -1.40 3.03; Hf -2.32 -0.60 3.06"}}, "cell 2": {"energy_above_the_free_gas_eV": {"r²SCAN+rVV10": -1.27, "rev-vdW-DF2": -1.05, "PBE0-D3(BJ)": -1.18, "r²SCAN": -1.04}, "r²SCAN+rVV10": {"zero-point_energy_above_the_free_gas's_eV": 0.11, "gas's_wavenumbers_per_cm": [140, 240, 340, 410, 630, 780, 1570, 3240, 3800], "gas's_bonds_Å": [0.967, 0.993], "nearest_contacts_Å": "H···O 1.63, O···Hf 2.32, H···O 2.46, H···O 2.82, O···O 2.85, O···O 2.85", "gas's_Bader_charge": 0.02, "from_its_centre_to_the_untouched_film's_nearest_atom_Å": 2.5, "film's_largest_move_Å": "Hf 0.28", "film's_strain_energy_eV": 0.32, "film's_bonds_changed": "none", "gas's_atoms_from_its_centre_Å": "O -0.05 -0.02 0.04; H -0.09 0.23 -0.93; H 0.86 0.08 0.36", "film's_atoms_within_4_Å_of_that_centre": "Hf -1.66 0.82 1.48; O -0.97 0.43 -2.28; O 0.10 0.24 2.69; O -0.57 2.48 1.30; O -1.84 -1.23 1.90; O -2.88 0.67 -0.04; O 2.09 -2.49 -0.46; Hf -2.82 -0.26 -1.72; O -2.54 -2.18 -0.91; O 3.52 -0.34 -0.48; O 2.84 2.02 -1.23; O -0.13 -3.65 0.68; O 2.34 -0.06 -2.89; Hf -2.10 -2.98 0.83; Si 3.36 0.57 -1.82; Hf -0.73 -1.52 3.59; Si -0.08 3.88 0.81; O 0.31 3.89 -0.76; Si -1.01 0.19 -3.86"}}, "cell 3": {"energy_above_the_free_gas_eV": {"r²SCAN+rVV10": -1.8, "rev-vdW-DF2": -1.55, "PBE0-D3(BJ)": -1.67, "r²SCAN": -1.55}, "r²SCAN+rVV10": {"zero-point_energy_above_the_free_gas's_eV": 0.12, "gas's_wavenumbers_per_cm": [190, 250, 360, 430, 770, 930, 1630, 3090, 3590], "gas's_bonds_Å": [0.98, 1.003], "nearest_contacts_Å": "H···O 1.72, H···O 2.06, O···Hf 2.26, H···O 2.56, H···O 2.61, O···O 2.75", "gas's_Bader_charge": 0.03, "from_its_centre_to_the_untouched_film's_nearest_atom_Å": 2.46, "film's_largest_move_Å": "O 0.22", "film's_strain_energy_eV": 0.37, "film's_bonds_changed": "none", "gas's_atoms_from_its_centre_Å": "O -0.04 -0.01 -0.05; H -0.09 0.65 0.70; H 0.75 -0.54 0.17", "film's_atoms_within_4_Å_of_that_centre": "Hf -1.90 -1.26 -0.34; O -0.01 1.63 2.11; O -1.39 -1.16 1.96; O 1.20 -1.75 1.78; O -0.85 -1.68 -2.08; O -2.59 0.12 -1.50; O -1.61 2.57 -0.21; Si -0.28 -2.34 2.01; O 2.51 0.26 -2.10; O -0.67 -3.21 0.71; O 0.64 2.99 -1.41; O -2.76 1.14 1.72; O 2.66 2.02 0.90; Hf -1.67 -0.10 -3.22; Hf 1.55 1.88 -2.77; O -0.36 1.46 -3.42; Si -2.86 2.46 0.78; O 3.86 -0.23 0.11; Si -0.77 3.66 -1.06; Si 3.56 -0.78 -1.39; Hf 1.59 2.75 2.34"}}, "cell 4": {"energy_above_the_free_gas_eV": {"r²SCAN+rVV10": -1.35, "rev-vdW-DF2": -1.13, "PBE0-D3(BJ)": -1.31, "r²SCAN": -1.13}, "r²SCAN+rVV10": {"zero-point_energy_above_the_free_gas's_eV": 0.1, "gas's_wavenumbers_per_cm": [200, 350, 450, 730, 850, 1090, 1520, 2360, 3380], "gas's_bonds_Å": [0.984, 1.04], "nearest_contacts_Å": "H···O 1.41, H···O 1.77, O···Hf 2.17, H···O 2.77, H···Hf 2.78, O···O 2.80", "gas's_Bader_charge": 0.0, "from_its_centre_to_the_untouched_film's_nearest_atom_Å": 2.01, "film's_largest_move_Å": "O 1.17", "film's_strain_energy_eV": 0.79, "film's_bonds_changed": {"broken": {"Hf–O": 2}}, "gas's_atoms_from_its_centre_Å": "O 0.03 0.05 0.03; H -0.69 -0.58 0.45; H 0.23 -0.14 -0.92", "film's_atoms_within_4_Å_of_that_centre": "Hf 1.59 0.55 1.44; O -1.26 -1.50 1.35; O 1.25 0.13 -2.33; O 2.59 1.09 -0.15; O 0.58 2.20 1.73; O 1.99 -1.76 1.36; O 0.56 -0.35 3.06; Hf 1.85 1.97 -1.72; O 0.87 -2.81 -1.50; O 0.74 3.24 -0.70; Si 0.02 3.37 0.76; Hf 0.30 -2.41 2.52; O -1.32 2.35 -2.23; O -1.57 3.22 0.32; Hf 2.18 -1.57 -2.47; Si -2.33 -2.71 1.27; O 0.41 -3.80 0.98"}}, "cell 5": {"energy_above_the_free_gas_eV": {"r²SCAN+rVV10": -1.4, "rev-vdW-DF2": -1.26, "PBE0-D3(BJ)": -1.26, "r²SCAN": -1.19}, "r²SCAN+rVV10": {"zero-point_energy_above_the_free_gas's_eV": 0.1, "gas's_wavenumbers_per_cm": [70, 180, 290, 390, 500, 600, 1620, 3570, 3720], "gas's_bonds_Å": [0.974, 0.978], "nearest_contacts_Å": "H···O 2.16, O···Hf 2.35, H···O 2.50, H···O 2.62, O···O 2.85, H···O 2.88", "gas's_Bader_charge": 0.03, "from_its_centre_to_the_untouched_film's_nearest_atom_Å": 2.52, "film's_largest_move_Å": "O 0.22", "film's_strain_energy_eV": 0.28, "film's_bonds_changed": "none", "gas's_atoms_from_its_centre_Å": "O -0.02 -0.04 -0.05; H -0.17 -0.19 0.91; H 0.53 0.76 -0.15", "film's_atoms_within_4_Å_of_that_centre": "Hf -0.86 -0.83 -2.10; O 0.42 0.55 -2.63; O -2.17 -1.84 -0.55; O -1.53 -0.53 2.55; O -3.29 0.68 0.07; O 0.01 -2.76 -1.96; Hf -3.04 -0.90 1.23; O 0.48 3.33 -0.67; O -2.36 0.56 -2.47; O 2.84 0.84 -1.87; O 0.07 -3.63 0.87; O 2.87 2.22 0.90; Si 1.87 0.90 -3.17; Hf -1.21 -3.69 -0.61"}}}, "notes_on_the_results": {"doubts": ["The gas broke up or bonded to the film in 48 of the learned potential's 1174 relaxations to a site. Those runs are left out. Many starts force it into tight places, so that share isn't a likelihood. Such a reaction could hold it more tightly, or carry it through in another form."]}, "run_times": ["r²SCAN+rVV10 relaxation and vibrations of the free gas, in VASP (3 atoms): 507 s on 16 vCPUs (Intel Xeon).", "single points in r²SCAN+rVV10, then rev-vdW-DF2, then r²SCAN, then PBE0-D3(BJ), in VASP, 16 runs (3 to 111 atoms): 158 to 3,347 s each on 16 vCPUs (AMD EPYC, Intel Xeon).", "r²SCAN+rVV10 relaxation of the film alone, in VASP, 12 runs (108 atoms): 351 to 1,922 s each on 16 vCPUs (AMD EPYC).", "the search for sites and paths with the learned potential PET-MAD-S 1.6, 5 runs (111 atoms): 4,870 to 10,429 s each on 16 vCPUs (AMD EPYC, Intel Xeon).", "r²SCAN+rVV10 relaxation of the gas at a site, in VASP, 15 runs (111 atoms): 285 to 1,146 s each on 16 vCPUs (AMD EPYC, Intel Xeon).", "r²SCAN+rVV10 search for the saddle at a top, in VASP, 55 runs (111 atoms): 416 to 3,755 s each on 16 vCPUs (AMD EPYC, Intel Xeon).", "r²SCAN+rVV10 relaxations from both sides of the highest top, in VASP, 5 runs (111 atoms): 1,126 to 3,949 s each on 16 vCPUs (AMD EPYC).", "single points in r²SCAN+rVV10, in VASP, 10 runs (108 atoms): 342 to 1,638 s each on 16 vCPUs (AMD EPYC, Intel Xeon).", "r²SCAN+rVV10 vibrations of the gas in the held film, in VASP, 10 runs (111 atoms): 874 to 2,401 s each on 16 vCPUs (AMD EPYC, Intel Xeon)."]}